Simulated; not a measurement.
{"material": "PdSi on CdSe(10-10)", "family": "semiconductors under one contact", "design": {"semiconductor": "CdSe", "face": "(10-10)", "contact": "PdSi"}, "name": "PdSi on CdSe(10-10)", "semiconductor": "CdSe", "semiconductor_face": "(10-10)", "contact": "PdSi", "contact_structure": "MnP type", "contact_space_group": "Pnma", "spin": "none, so any magnetic order is left out", "terminating_element": null, "segregated_element": null, "method": "Periodic cells of alternating semiconductor and contact, each with two interfaces and its own orientation of the contact, which takes the strain. The learned potential PET-MAD chose each cell's endings and arrangement. Our DFT code then relaxed all but the semiconductor's middle in r²SCAN (PAW, 480 eV). A barrier joins r²SCAN's Fermi level to the bulk's HSE06 band edges through the electrostatic potential in that middle, with spin–orbit coupling in the valence edge. It and the interface energy are means of the cell's two interfaces. The interface energy is against the bulk semiconductor and the strained contact, whose strain energy is the learned potential's, at the chemical potentials given, which are in the middle of any range that is left free, and against the pure element for any added atoms. That with no reservoir has each cell at the potentials that favour it least, of those that the two crystals allow. A relaxation has settled once its forces are under 0.12 eV/Å and the next step promises under 0.03 eV, or once they are under 0.35 eV/Å and two steps have gained under 0.03 eV.", "check_against_measurements": {"summary": "The calculated electron barriers were compared with 84 published values, for cleanly laid metals and a few silicides on 16 semiconductors, and their difference between two semiconductors under one contact was 0.42 eV off (root mean square), or 0.38 eV without two partly finished cases. Diamond, SiC, GaN and ZnO were then set aside, as their barriers had been 0.6 to 1.2 eV off in separate checks of changing the contact, and on the other eleven it was 0.30 eV off, against 0.58 eV for predicting none, with barriers that were 0.16 eV too low on average, and nearly 0.4 eV on ZnS, ZnTe and CdTe. The difference between two contacts on one III–V crystal was worse than predicting none, and so was that between two nitrides or other such compounds on Si or Ge. On Ge, counting a later comparison, six of the seven contacts that were calculated under 0.35 eV measure 0.49 to 0.60. The ordered alloys, InAs, GaSb, AlSb, AlP, BP, BAs, BeTe, CdSe, the polar faces of CdS, compound contacts on any of these but Si and Ge, hole barriers, interface energies and the effect of changing the face are unchecked.", "properties": {"electron barrier": {"bar": "missed, with an error in a change of 0.42 eV, against a bar of 0.40 and 1.50 for predicting no change, once two partly finished cases are counted", "least_change_taken_as_resolved": "0.45 eV"}}, "failed": {"a barrier's change between two contacts on one III–V crystal": "an error in a change of 0.22 eV, against a bar of 0.40 and 0.17 for predicting no change", "a barrier's change between two nitrides or other such compounds on Si or Ge": "an error in a change of 0.36 eV, against a bar of 0.40 and 0.26 for predicting no change"}}, "notes": ["every interface is clean and at 0 K; the search lets the outer 3 to 4 Å of each crystal mix, which for a reactive metal can take up most or all of the contact, as that may be only 11 Å thick", "the search is short and can miss the lowest arrangement, and the barriers have no image lowering or band bending", "the k-mesh is shifted to leave out the zone's centre, so states at a band's very edge aren't sampled; a negative barrier means that the Fermi level lies in the band, and its size is rough", "VASP supplied the band edges' small steps from the k-mesh to the true extrema, and the spin–orbit shift"], "caution": "Some of these results are doubtful; see the notes after them.", "electron_barrier_eV": 0.07, "hole_barrier_eV": 1.35, "hse06_band_gap_eV": 1.41, "interface_energy_J_per_m2": 0.74, "interface_energy_with_no_reservoir_J_per_m2": 1.18, "values_are": "means over the cells", "cells_without_a_result": 0, "barrier_standard_error_eV": 0.08, "barrier_standard_error_is": "from the 0.14 eV by which such a contact's cells usually scatter", "chemical_potentials_against_the_elements_eV": {"Cd": -0.76, "Se": -0.76, "Pd": -0.51, "Si": -0.51}, "cells": [{"contact_face": "(100)", "contact_strains_percent": [6.4, 2.7], "area_angstrom2": 92.4, "formula": "Cd42Pd59Se43Si48", "electron_barrier_eV": 0.03, "hole_barrier_eV": 1.39, "interface_energy_J_per_m2": 0.59, "k_mesh": [4, 2, 1], "largest_force_eV_per_angstrom": 0.114, "relaxation_settled": true, "thickest_mixed_layer_angstrom": 0.0, "contact_atoms": 107, "contact_atoms_over_3.6_angstrom_from_the_semiconductors": 81, "structure_from_the_learned_potential": {"lattice_angstrom": [[0.0, 7.089, 0.0], [-13.038, 0.0, 0.0], [-5.539, -1.875, 44.553]], "species": ["Pd", "Pd", "Pd", "Pd", "Pd", "Pd", "Pd", "Pd", "Si", "Si", "Pd", "Pd", "Si", "Si", "Si", "Si", "Si", "Si", "Pd", "Pd", "Pd", "Pd", "Pd", "Pd", "Pd", "Se", "Cd", "Se", "Cd", "Se", "Se", "Cd", "Cd", "Se", "Se", "Cd", "Cd", "Se", "Se", "Se", "Cd", "Se", "Cd", "Cd", "Cd", "Se", "Cd", "Se", "Cd", "Se", "Cd", "Se", "Cd", "Se", "Cd", "Se", "Cd", "Se", "Cd", "Se", "Cd", "Se", "Cd", "Se", "Cd", "Se", "Cd", "Se", "Cd", "Se", "Cd", "Se", "Cd", "Se", "Cd", "Se", "Cd", "Se", "Cd", "Se", "Cd", "Se", "Cd", "Se", "Cd", "Se", "Cd", "Se", "Cd", "Se", "Cd", "Se", "Cd", "Se", "Se", "Cd", "Cd", "Se", "Cd", "Cd", "Se", "Se", "Cd", "Se", "Se", "Se", "Cd", "Se", "Cd", "Cd", "Pd", "Pd", "Pd", "Pd", "Pd", "Pd", "Pd", "Pd", "Si", "Si", "Si", "Si", "Si", "Si", "Si", "Pd", "Pd", "Si", "Pd", "Pd", "Pd", "Pd", "Pd", "Pd", "Pd", "Pd", "Si", "Si", "Si", "Si", "Si", "Si", "Si", "Si", "Pd", "Pd", "Pd", "Pd", "Pd", "Pd", "Pd", "Pd", "Si", "Si", "Si", "Si", "Si", "Si", "Si", "Si", "Pd", "Pd", "Pd", "Pd", "Pd", "Pd", "Pd", "Pd", "Si", "Si", "Si", "Si", "Si", "Si", "Si", "Si", "Pd", "Pd", "Pd", "Pd", "Pd", "Pd", "Pd", "Pd", "Si", "Si", "Si", "Si", "Si", "Si", "Si", "Si"], "cartesian_positions_angstrom": [[-8.87, 4.294, -17.109], [-11.335, 6.072, -17.114], [-9.028, 0.751, -17.161], [-11.328, 2.539, -17.1], [-2.171, 0.777, -17.024], [-2.113, 4.291, -16.983], [-4.505, 6.024, -16.923], [-4.515, 2.587, -16.898], [-12.792, 0.783, -16.026], [-12.737, 4.312, -16.046], [-7.166, 2.208, -15.729], [-7.161, 6.355, -15.734], [-6.123, 4.272, -15.498], [-9.622, 6.197, -15.339], [-2.692, 6.074, -15.253], [-9.627, 2.412, -15.33], [-5.321, 0.74, -15.229], [-2.711, 2.546, -15.207], [-12.058, 6.122, -14.489], [-12.071, 2.563, -14.469], [-1.404, 0.755, -14.322], [-8.528, 4.294, -14.376], [-1.343, 4.319, -14.332], [-4.774, 5.765, -14.135], [-4.786, 2.774, -14.073], [-10.108, 0.757, -13.612], [-4.257, 0.624, -12.303], [-12.831, 4.295, -12.236], [-12.959, 0.06, -12.034], [-4.414, 4.323, -12.05], [-8.71, 4.411, -11.867], [-8.735, 6.989, -11.344], [-2.067, 3.595, -10.9], [-2.121, 0.905, -10.78], [-6.43, 0.884, -10.663], [-10.799, 3.425, -10.583], [-6.549, 3.549, -10.622], [-11.018, 0.811, -10.356], [-2.163, 4.412, -8.33], [-10.885, 4.394, -8.117], [-2.204, 7.07, -8.235], [-6.511, 4.434, -8.131], [-6.462, 0.006, -8.139], [-10.923, 7.037, -7.868], [-8.685, 3.538, -6.878], [-8.656, 0.876, -6.894], [-4.296, 3.576, -6.919], [-4.309, 0.902, -6.908], [-13.1, 3.562, -6.9], [-13.151, 0.897, -6.867], [-4.346, 7.088, -4.391], [-4.346, 4.424, -4.391], [-13.038, 7.088, -4.391], [-13.038, 4.424, -4.391], [-8.692, 7.088, -4.391], [-8.692, 4.424, -4.391], [-6.519, 3.544, -3.136], [-6.519, 0.879, -3.136], [-2.173, 3.544, -3.136], [-2.173, 0.879, -3.136], [-10.865, 3.544, -3.136], [-10.865, 0.879, -3.136], [-2.173, 7.088, -0.627], [-2.173, 4.424, -0.627], [-10.865, 7.088, -0.627], [-10.865, 4.424, -0.627], [-6.519, 7.088, -0.627], [-6.519, 4.424, -0.627], [-4.346, 3.544, 0.627], [-4.346, 0.879, 0.627], [-13.038, 3.544, 0.627], [-13.038, 0.879, 0.627], [-8.692, 3.544, 0.627], [-8.692, 0.879, 0.627], [-13.038, 7.088, 3.136], [-13.038, 4.424, 3.136], [-8.692, 7.088, 3.136], [-8.692, 4.424, 3.136], [-4.346, 7.088, 3.136], [-4.346, 4.424, 3.136], [-2.173, 3.544, 4.391], [-2.173, 0.879, 4.391], [-10.865, 3.544, 4.391], [-10.865, 0.879, 4.391], [-6.519, 3.544, 4.391], [-6.519, 0.879, 4.391], [-10.834, 7.068, 6.872], [-10.877, 4.407, 6.912], [-6.451, 7.081, 6.879], [-6.545, 4.42, 6.917], [-2.211, 7.079, 6.889], [-2.184, 4.416, 6.904], [-4.356, 3.532, 8.107], [-0.001, 0.832, 8.071], [-8.638, 0.871, 8.09], [-13.044, 3.47, 8.118], [-8.715, 3.517, 8.169], [-4.344, 0.881, 8.253], [-8.735, 7.008, 10.533], [-12.924, 6.962, 10.534], [-4.496, 4.501, 10.628], [-0.226, 4.364, 10.626], [-4.43, 0.1, 10.8], [-8.976, 4.404, 10.685], [-10.854, 1.032, 11.583], [-2.035, 0.745, 11.887], [-6.708, 4.067, 11.995], [-6.679, 0.733, 12.18], [-2.403, 4.124, 12.156], [-11.772, 3.402, 12.552], [-9.294, 4.245, 13.32], [-1.381, 6.23, 13.81], [-1.316, 2.208, 13.846], [-10.594, 0.65, 14.031], [-7.086, 6.022, 14.165], [-7.106, 2.416, 14.195], [-4.761, 0.668, 14.052], [-4.7, 4.195, 14.027], [-9.451, 2.57, 14.98], [-9.442, 5.88, 14.989], [-3.429, 5.984, 14.963], [-3.417, 2.436, 14.983], [-0.803, 4.221, 15.024], [-6.417, 4.223, 15.673], [-13.025, 0.639, 15.192], [-11.953, 2.737, 15.344], [-11.934, 5.653, 15.34], [-6.379, 0.665, 15.812], [-1.565, 6.062, 16.616], [-1.571, 2.365, 16.634], [-3.973, 0.658, 16.701], [-10.258, 0.657, 16.749], [-10.113, 4.194, 16.849], [-7.808, 6.0, 16.824], [-7.802, 2.419, 16.832], [-3.94, 4.216, 16.731], [-11.775, 5.929, 17.712], [-5.405, 5.967, 17.724], [-11.775, 2.472, 17.728], [-5.399, 2.45, 17.723], [-8.652, 0.666, 18.54], [-2.144, 0.665, 18.429], [-8.561, 4.206, 18.596], [-2.099, 4.21, 18.351], [-11.105, 0.654, 19.397], [-4.566, 0.662, 19.41], [-11.084, 4.206, 19.472], [-4.56, 4.205, 19.419], [-7.079, 6.011, 19.5], [-0.563, 5.959, 19.323], [-7.077, 2.406, 19.5], [-0.567, 2.463, 19.334], [-9.541, 5.978, 20.424], [-3.0, 5.98, 20.337], [-9.544, 2.427, 20.421], [-3.001, 2.431, 20.346], [-6.259, 0.66, 21.212], [-12.803, 0.656, 21.136], [-6.273, 4.204, 21.19], [-12.813, 4.201, 21.166], [-10.356, 0.661, 22.143], [-3.807, 0.655, 22.079], [-10.353, 4.197, 22.17], [-3.812, 4.208, 22.076], [-7.834, 5.97, 22.173], [-1.283, 5.982, 22.075], [-7.84, 2.432, 22.174], [-1.283, 2.417, 22.092], [-11.866, 5.974, 23.079], [-5.378, 5.976, 23.063], [-11.871, 2.427, 23.096], [-5.39, 2.431, 23.042], [-8.637, 0.661, 23.908], [-2.105, 0.667, 23.825], [-8.631, 4.204, 23.916], [-2.104, 4.193, 23.816], [-11.058, 0.646, 24.916], [-4.565, 0.686, 24.767], [-11.057, 4.206, 24.918], [-4.569, 4.175, 24.76], [-7.08, 5.979, 24.836], [-0.566, 5.972, 24.776], [-7.075, 2.433, 24.85], [-0.534, 2.429, 24.821], [-9.545, 5.976, 25.904], [-3.08, 5.972, 25.64], [-9.488, 2.423, 25.86], [-3.009, 2.432, 25.705], [-6.235, 0.65, 26.542], [-12.908, 0.609, 26.478], [-6.247, 4.215, 26.541], [-12.908, 4.238, 26.475]]}, "structure_relaxed_in_r2scan": {"lattice_angstrom": [[0.0, 7.089, 0.0], [-13.038, 0.0, 0.0], [-5.625, -1.882, 44.623]], "species": ["Pd", "Pd", "Pd", "Pd", "Pd", "Pd", "Pd", "Pd", "Si", "Si", "Pd", "Pd", "Si", "Si", "Si", "Si", "Si", "Si", "Pd", "Pd", "Pd", "Pd", "Pd", "Pd", "Pd", "Se", "Cd", "Se", "Cd", "Se", "Se", "Cd", "Cd", "Se", "Se", "Cd", "Cd", "Se", "Se", "Se", "Cd", "Se", "Cd", "Cd", "Cd", "Se", "Cd", "Se", "Cd", "Se", "Cd", "Se", "Cd", "Se", "Cd", "Se", "Cd", "Se", "Cd", "Se", "Cd", "Se", "Cd", "Se", "Cd", "Se", "Cd", "Se", "Cd", "Se", "Cd", "Se", "Cd", "Se", "Cd", "Se", "Cd", "Se", "Cd", "Se", "Cd", "Se", "Cd", "Se", "Cd", "Se", "Cd", "Se", "Cd", "Se", "Cd", "Se", "Cd", "Se", "Se", "Cd", "Cd", "Se", "Cd", "Cd", "Se", "Se", "Cd", "Se", "Se", "Se", "Cd", "Se", "Cd", "Cd", "Pd", "Pd", "Pd", "Pd", "Pd", "Pd", "Pd", "Pd", "Si", "Si", "Si", "Si", "Si", "Si", "Si", "Pd", "Pd", "Si", "Pd", "Pd", "Pd", "Pd", "Pd", "Pd", "Pd", "Pd", "Si", "Si", "Si", "Si", "Si", "Si", "Si", "Si", "Pd", "Pd", "Pd", "Pd", "Pd", "Pd", "Pd", "Pd", "Si", "Si", "Si", "Si", "Si", "Si", "Si", "Si", "Pd", "Pd", "Pd", "Pd", "Pd", "Pd", "Pd", "Pd", "Si", "Si", "Si", "Si", "Si", "Si", "Si", "Si", "Pd", "Pd", "Pd", "Pd", "Pd", "Pd", "Pd", "Pd", "Si", "Si", "Si", "Si", "Si", "Si", "Si", "Si"], "cartesian_positions_angstrom": [[-8.835, 4.305, -17.109], [-11.298, 6.077, -17.146], [-8.972, 0.77, -17.175], [-11.308, 2.568, -17.124], [-2.045, 0.794, -17.108], [-2.12, 4.313, -17.071], [-4.47, 6.286, -17.029], [-4.468, 2.364, -17.012], [-12.706, 0.802, -16.023], [-12.722, 4.35, -16.058], [-7.117, 2.285, -15.73], [-7.111, 6.311, -15.738], [-6.43, 4.289, -14.831], [-9.575, 6.302, -15.36], [-2.681, 6.135, -15.399], [-9.585, 2.349, -15.368], [-5.329, 0.753, -15.219], [-2.693, 2.539, -15.348], [-11.974, 6.12, -14.51], [-11.995, 2.676, -14.481], [-1.359, 0.763, -14.404], [-8.721, 4.313, -14.343], [-1.392, 4.372, -14.404], [-4.705, 5.775, -14.195], [-4.73, 2.775, -14.123], [-10.069, 0.796, -13.594], [-4.31, 0.641, -12.348], [-12.859, 4.226, -12.24], [-13.033, -0.004, -12.112], [-4.335, 4.335, -12.056], [-8.778, 4.426, -11.797], [-8.771, 7.007, -11.296], [-2.042, 3.519, -10.865], [-2.173, 0.849, -10.757], [-6.458, 0.899, -10.641], [-10.88, 3.411, -10.562], [-6.528, 3.569, -10.692], [-11.097, 0.788, -10.359], [-2.164, 4.393, -8.31], [-10.89, 4.382, -8.085], [-2.217, 7.055, -8.236], [-6.505, 4.424, -8.159], [-6.466, -0.002, -8.141], [-10.935, 7.028, -7.884], [-8.672, 3.53, -6.891], [-8.664, 0.865, -6.891], [-4.307, 3.568, -6.926], [-4.316, 0.894, -6.895], [-13.104, 3.544, -6.896], [-13.164, 0.883, -6.858], [-4.346, 7.088, -4.391], [-4.346, 4.424, -4.391], [-13.038, 7.088, -4.391], [-13.038, 4.424, -4.391], [-8.692, 7.088, -4.391], [-8.692, 4.424, -4.391], [-6.519, 3.544, -3.136], [-6.519, 0.879, -3.136], [-2.173, 3.544, -3.136], [-2.173, 0.879, -3.136], [-10.865, 3.544, -3.136], [-10.865, 0.879, -3.136], [-2.173, 7.088, -0.627], [-2.173, 4.424, -0.627], [-10.865, 7.088, -0.627], [-10.865, 4.424, -0.627], [-6.519, 7.088, -0.627], [-6.519, 4.424, -0.627], [-4.346, 3.544, 0.627], [-4.346, 0.879, 0.627], [-13.038, 3.544, 0.627], [-13.038, 0.879, 0.627], [-8.692, 3.544, 0.627], [-8.692, 0.879, 0.627], [-13.038, 7.088, 3.136], [-13.038, 4.424, 3.136], [-8.692, 7.088, 3.136], [-8.692, 4.424, 3.136], [-4.346, 7.088, 3.136], [-4.346, 4.424, 3.136], [-2.173, 3.544, 4.391], [-2.173, 0.879, 4.391], [-10.865, 3.544, 4.391], [-10.865, 0.879, 4.391], [-6.519, 3.544, 4.391], [-6.519, 0.879, 4.391], [-10.833, 7.063, 6.881], [-10.867, 4.403, 6.901], [-6.426, 7.064, 6.873], [-6.506, 4.409, 6.904], [-2.177, 7.067, 6.89], [-2.147, 4.407, 6.895], [-4.317, 3.513, 8.098], [0.015, 0.83, 8.088], [-8.614, 0.864, 8.048], [-13.018, 3.473, 8.158], [-8.692, 3.503, 8.123], [-4.316, 0.864, 8.221], [-8.636, 7.003, 10.509], [-12.889, 6.968, 10.577], [-4.407, 4.467, 10.606], [-0.192, 4.369, 10.643], [-4.368, 0.059, 10.764], [-8.877, 4.405, 10.614], [-10.762, 1.081, 11.501], [-2.039, 0.75, 11.903], [-6.61, 4.068, 12.004], [-6.586, 0.73, 12.14], [-2.371, 4.148, 12.266], [-11.792, 3.389, 12.621], [-9.211, 4.202, 13.168], [-1.339, 6.258, 13.872], [-1.28, 2.206, 13.895], [-10.247, 0.61, 13.978], [-7.162, 6.068, 14.136], [-7.172, 2.373, 14.173], [-4.747, 0.668, 14.103], [-4.749, 4.199, 14.084], [-9.477, 2.732, 14.983], [-9.476, 5.64, 14.978], [-3.404, 5.947, 15.04], [-3.391, 2.466, 15.042], [-0.771, 4.233, 15.046], [-6.505, 4.219, 15.636], [-12.539, 0.647, 14.344], [-11.963, 2.685, 15.36], [-11.968, 5.728, 15.37], [-6.402, 0.663, 15.802], [-1.626, 5.827, 16.734], [-1.623, 2.606, 16.738], [-3.953, 0.668, 16.738], [-10.288, 0.689, 16.744], [-10.162, 4.206, 16.882], [-7.831, 5.986, 16.804], [-7.827, 2.432, 16.828], [-4.045, 4.211, 16.766], [-11.834, 5.972, 17.752], [-5.424, 5.991, 17.762], [-11.842, 2.455, 17.758], [-5.424, 2.432, 17.765], [-8.691, 0.665, 18.537], [-2.12, 0.668, 18.376], [-8.593, 4.213, 18.625], [-2.186, 4.217, 18.473], [-11.157, 0.663, 19.409], [-4.604, 0.663, 19.45], [-11.122, 4.213, 19.469], [-4.6, 4.211, 19.454], [-7.116, 6.002, 19.492], [-0.616, 5.99, 19.38], [-7.117, 2.419, 19.498], [-0.624, 2.44, 19.379], [-9.596, 6.001, 20.46], [-3.056, 5.998, 20.407], [-9.598, 2.425, 20.455], [-3.068, 2.424, 20.408], [-6.316, 0.665, 21.197], [-12.841, 0.669, 21.173], [-6.329, 4.209, 21.185], [-12.844, 4.2, 21.186], [-10.376, 0.669, 22.174], [-3.838, 0.658, 22.131], [-10.383, 4.216, 22.165], [-3.846, 4.219, 22.118], [-7.852, 5.979, 22.171], [-1.299, 5.984, 22.129], [-7.851, 2.441, 22.167], [-1.314, 2.432, 22.118], [-11.886, 5.99, 23.123], [-5.367, 5.986, 23.096], [-11.884, 2.44, 23.126], [-5.375, 2.44, 23.096], [-8.62, 0.676, 23.893], [-2.097, 0.683, 23.842], [-8.63, 4.201, 23.888], [-2.097, 4.187, 23.825], [-11.064, 0.679, 24.922], [-4.576, 0.685, 24.808], [-11.071, 4.2, 24.912], [-4.582, 4.2, 24.798], [-7.086, 5.982, 24.826], [-0.58, 5.978, 24.846], [-7.094, 2.447, 24.841], [-0.537, 2.436, 24.881], [-9.516, 5.988, 25.825], [-3.11, 5.98, 25.69], [-9.603, 2.443, 25.967], [-3.027, 2.446, 25.739], [-6.28, 0.684, 26.522], [-12.892, 0.637, 26.528], [-6.281, 4.208, 26.529], [-12.894, 4.229, 26.522]]}}, {"contact_face": "(102)", "contact_strains_percent": [2.7, 2.4], "area_angstrom2": 92.4, "formula": "Cd42Pd44Se42Si40", "electron_barrier_eV": 0.11, "hole_barrier_eV": 1.3, "interface_energy_J_per_m2": 0.9, "rough_electron_barriers_at_the_semiconductors_upper_and_lower_faces_from_the_field_in_its_middle_eV": [-0.01, 0.24], "k_mesh": [4, 2, 1], "largest_force_eV_per_angstrom": 0.093, "relaxation_settled": true, "thickest_mixed_layer_angstrom": 0.0, "contact_atoms": 84, "contact_atoms_over_3.6_angstrom_from_the_semiconductors": 60, "structure_from_the_learned_potential": {"lattice_angstrom": [[0.0, 7.089, 0.0], [-13.038, 0.0, 0.0], [-1.411, 1.988, 40.308]], "species": ["Pd", "Pd", "Pd", "Pd", "Si", "Si", "Pd", "Pd", "Si", "Si", "Si", "Si", "Pd", "Pd", "Si", "Si", "Pd", "Pd", "Pd", "Pd", "Pd", "Cd", "Se", "Cd", "Se", "Se", "Cd", "Cd", "Cd", "Se", "Se", "Se", "Cd", "Se", "Se", "Cd", "Cd", "Se", "Cd", "Cd", "Se", "Cd", "Se", "Cd", "Se", "Cd", "Se", "Cd", "Se", "Cd", "Se", "Cd", "Se", "Cd", "Se", "Cd", "Se", "Cd", "Se", "Cd", "Se", "Cd", "Se", "Cd", "Se", "Cd", "Se", "Cd", "Se", "Cd", "Se", "Cd", "Se", "Cd", "Se", "Cd", "Se", "Cd", "Se", "Cd", "Se", "Cd", "Se", "Cd", "Se", "Cd", "Se", "Cd", "Cd", "Se", "Se", "Cd", "Se", "Se", "Se", "Cd", "Cd", "Cd", "Se", "Cd", "Se", "Se", "Cd", "Se", "Cd", "Pd", "Pd", "Pd", "Si", "Si", "Pd", "Si", "Pd", "Si", "Pd", "Pd", "Si", "Si", "Pd", "Pd", "Si", "Si", "Pd", "Pd", "Pd", "Pd", "Si", "Si", "Si", "Si", "Pd", "Pd", "Si", "Si", "Pd", "Pd", "Si", "Si", "Pd", "Pd", "Si", "Si", "Pd", "Pd", "Si", "Si", "Si", "Si", "Pd", "Pd", "Si", "Si", "Pd", "Pd", "Pd", "Pd", "Si", "Si", "Pd", "Pd", "Si", "Si", "Si", "Si", "Pd", "Pd", "Si", "Si"], "cartesian_positions_angstrom": [[-6.803, 0.641, -16.779], [-6.861, 4.277, -16.624], [-0.659, 5.938, -16.145], [-0.642, 2.467, -16.122], [-3.116, 5.951, -15.446], [-2.97, 2.465, -15.451], [-10.915, 6.154, -15.451], [-10.927, 2.261, -15.43], [-9.257, 4.168, -15.168], [-8.8, 0.69, -15.044], [-6.562, 2.354, -14.964], [-6.349, 6.097, -14.888], [-4.692, 0.801, -14.913], [-4.694, 4.046, -14.777], [-12.513, 4.215, -14.742], [-12.591, 0.652, -14.667], [-1.93, 0.613, -14.277], [-1.834, 4.245, -14.208], [-8.386, 5.834, -13.76], [-8.467, 2.577, -13.613], [-10.773, 4.236, -13.262], [-4.209, 0.098, -12.303], [-4.375, 4.47, -12.172], [-0.02, 0.166, -12.096], [-0.066, 4.51, -12.02], [-8.666, 4.392, -11.604], [-8.611, 0.435, -11.647], [-2.326, 3.485, -10.801], [-6.277, 3.5, -10.64], [-2.184, 0.863, -10.708], [-6.264, 0.866, -10.632], [-10.956, 0.856, -10.59], [-11.032, 3.485, -10.479], [-2.188, 4.403, -8.278], [-6.498, 4.419, -8.154], [-6.459, 7.077, -8.125], [-2.19, 7.064, -8.176], [-10.898, 4.426, -8.053], [-10.885, -0.002, -8.067], [-8.664, 3.529, -6.888], [-8.665, 0.868, -6.916], [-4.316, 3.568, -6.898], [-4.312, 0.899, -6.883], [-13.12, 3.541, -6.886], [-13.082, 0.879, -6.897], [-4.346, 7.088, -4.391], [-4.346, 4.424, -4.391], [-13.038, 7.088, -4.391], [-13.038, 4.424, -4.391], [-8.692, 7.088, -4.391], [-8.692, 4.424, -4.391], [-6.519, 3.544, -3.136], [-6.519, 0.879, -3.136], [-2.173, 3.544, -3.136], [-2.173, 0.879, -3.136], [-10.865, 3.544, -3.136], [-10.865, 0.879, -3.136], [-2.173, 7.088, -0.627], [-2.173, 4.424, -0.627], [-10.865, 7.088, -0.627], [-10.865, 4.424, -0.627], [-6.519, 7.088, -0.627], [-6.519, 4.424, -0.627], [-4.346, 3.544, 0.627], [-4.346, 0.879, 0.627], [-13.038, 3.544, 0.627], [-13.038, 0.879, 0.627], [-8.692, 3.544, 0.627], [-8.692, 0.879, 0.627], [-13.038, 7.088, 3.136], [-13.038, 4.424, 3.136], [-8.692, 7.088, 3.136], [-8.692, 4.424, 3.136], [-4.346, 7.088, 3.136], [-4.346, 4.424, 3.136], [-2.173, 3.544, 4.391], [-2.173, 0.879, 4.391], [-10.865, 3.544, 4.391], [-10.865, 0.879, 4.391], [-6.519, 3.544, 4.391], [-6.519, 0.879, 4.391], [-10.864, 7.093, 6.89], [-10.866, 4.424, 6.891], [-6.532, 7.121, 6.903], [-6.458, 4.448, 6.9], [-2.178, 7.076, 6.872], [-2.193, 4.415, 6.894], [-8.654, 3.535, 8.027], [-0.018, 3.461, 8.02], [-8.712, 0.89, 8.197], [-0.022, 0.816, 8.199], [-4.328, 3.525, 8.2], [-4.33, 0.874, 8.174], [-8.565, 4.52, 10.526], [0.051, 4.344, 10.535], [-0.128, 6.944, 10.678], [-8.626, 7.146, 10.741], [-4.398, 7.036, 10.649], [-4.11, 4.43, 10.734], [-10.739, 3.726, 11.749], [-10.991, 0.982, 11.852], [-6.463, 1.046, 11.863], [-6.456, 3.76, 11.925], [-2.191, 0.728, 12.145], [-1.359, 3.222, 12.407], [-9.055, 0.994, 13.87], [-8.98, 4.351, 13.881], [-3.8, 4.228, 13.315], [-11.556, 0.941, 14.244], [-11.349, 4.448, 14.254], [-6.211, 0.611, 14.401], [-2.084, 0.048, 14.472], [-6.262, 4.686, 14.567], [-1.87, 4.536, 14.687], [-12.987, 2.854, 14.936], [-12.976, 6.132, 14.994], [-7.749, 2.654, 15.091], [-8.018, 6.247, 15.083], [-10.261, 2.631, 15.768], [-10.305, 6.256, 15.721], [-4.28, 6.184, 14.68], [-4.94, 2.65, 14.626], [-4.116, 1.037, 16.259], [-4.066, 4.305, 16.35], [-1.28, 0.86, 16.837], [-1.23, 4.42, 17.014], [-12.315, 2.659, 17.222], [-12.289, 6.206, 17.288], [-10.098, 0.9, 17.444], [-10.094, 4.434, 17.386], [-8.083, 2.652, 17.612], [-8.142, 6.207, 17.631], [-2.778, 2.61, 17.73], [-2.843, 6.211, 17.673], [-5.256, 2.632, 18.351], [-5.234, 6.237, 18.284], [-6.499, 4.426, 16.977], [-6.526, 0.871, 16.831], [-12.138, 0.909, 18.937], [-12.113, 4.41, 18.949], [-1.512, 0.886, 19.389], [-1.5, 4.421, 19.491], [-9.244, 0.903, 19.681], [-9.244, 4.42, 19.66], [-7.262, 2.655, 19.912], [-7.255, 6.207, 19.866], [-5.066, 0.875, 20.045], [-5.05, 4.441, 20.005], [-3.078, 2.639, 20.234], [-3.084, 6.213, 20.198], [-10.826, 2.665, 20.428], [-10.824, 6.203, 20.379], [-13.253, 2.647, 20.948], [-13.263, 6.204, 20.918], [-7.071, 0.842, 21.591], [-7.067, 4.478, 21.579], [-9.512, 0.874, 22.18], [-9.466, 4.456, 22.193], [-4.239, 0.856, 22.315], [-4.214, 4.446, 22.286], [-2.256, 2.646, 22.512], [-2.246, 6.195, 22.454], [-13.096, 0.89, 22.632], [-13.096, 4.412, 22.626], [-11.028, 2.689, 22.9], [-11.144, 6.174, 22.859], [-5.82, 2.66, 22.964], [-5.846, 6.189, 23.123]]}, "structure_relaxed_in_r2scan": {"lattice_angstrom": [[0.0, 7.089, 0.0], [-13.038, 0.0, 0.0], [-1.394, 1.98, 40.315]], "species": ["Pd", "Pd", "Pd", "Pd", "Si", "Si", "Pd", "Pd", "Si", "Si", "Si", "Si", "Pd", "Pd", "Si", "Si", "Pd", "Pd", "Pd", "Pd", "Pd", "Cd", "Se", "Cd", "Se", "Se", "Cd", "Cd", "Cd", "Se", "Se", "Se", "Cd", "Se", "Se", "Cd", "Cd", "Se", "Cd", "Cd", "Se", "Cd", "Se", "Cd", "Se", "Cd", "Se", "Cd", "Se", "Cd", "Se", "Cd", "Se", "Cd", "Se", "Cd", "Se", "Cd", "Se", "Cd", "Se", "Cd", "Se", "Cd", "Se", "Cd", "Se", "Cd", "Se", "Cd", "Se", "Cd", "Se", "Cd", "Se", "Cd", "Se", "Cd", "Se", "Cd", "Se", "Cd", "Se", "Cd", "Se", "Cd", "Se", "Cd", "Cd", "Se", "Se", "Cd", "Se", "Se", "Se", "Cd", "Cd", "Cd", "Se", "Cd", "Se", "Se", "Cd", "Se", "Cd", "Pd", "Pd", "Pd", "Si", "Si", "Pd", "Si", "Pd", "Si", "Pd", "Pd", "Si", "Si", "Pd", "Pd", "Si", "Si", "Pd", "Pd", "Pd", "Pd", "Si", "Si", "Si", "Si", "Pd", "Pd", "Si", "Si", "Pd", "Pd", "Si", "Si", "Pd", "Pd", "Si", "Si", "Pd", "Pd", "Si", "Si", "Si", "Si", "Pd", "Pd", "Si", "Si", "Pd", "Pd", "Pd", "Pd", "Si", "Si", "Pd", "Pd", "Si", "Si", "Si", "Si", "Pd", "Pd", "Si", "Si"], "cartesian_positions_angstrom": [[-6.819, 0.631, -16.782], [-6.862, 4.321, -16.614], [-0.663, 5.97, -16.171], [-0.638, 2.448, -16.16], [-3.094, 5.953, -15.432], [-2.98, 2.462, -15.458], [-10.928, 6.201, -15.465], [-10.938, 2.211, -15.454], [-9.396, 4.161, -15.186], [-8.809, 0.688, -15.057], [-6.576, 2.364, -15.037], [-6.331, 6.123, -14.914], [-4.707, 0.811, -14.918], [-4.706, 4.058, -14.797], [-12.555, 4.221, -14.784], [-12.628, 0.656, -14.611], [-1.961, 0.636, -14.278], [-1.856, 4.221, -14.258], [-8.358, 5.784, -13.824], [-8.44, 2.615, -13.659], [-10.826, 4.238, -13.279], [-4.192, 0.101, -12.317], [-4.337, 4.458, -12.165], [-0.013, 0.16, -12.071], [-0.045, 4.52, -11.874], [-8.649, 4.384, -11.61], [-8.591, 0.436, -11.759], [-2.298, 3.479, -10.786], [-6.267, 3.508, -10.649], [-2.17, 0.857, -10.666], [-6.266, 0.861, -10.63], [-10.905, 0.854, -10.584], [-11.009, 3.49, -10.476], [-2.192, 4.4, -8.244], [-6.491, 4.42, -8.146], [-6.459, 7.081, -8.144], [-2.18, 7.06, -8.173], [-10.884, 4.426, -8.034], [-10.866, -0.005, -8.084], [-8.654, 3.522, -6.899], [-8.654, 0.863, -6.9], [-4.318, 3.555, -6.902], [-4.309, 0.889, -6.872], [-13.116, 3.535, -6.896], [-13.064, 0.874, -6.887], [-4.346, 7.088, -4.391], [-4.346, 4.424, -4.391], [-13.038, 7.088, -4.391], [-13.038, 4.424, -4.391], [-8.692, 7.088, -4.391], [-8.692, 4.424, -4.391], [-6.519, 3.544, -3.136], [-6.519, 0.879, -3.136], [-2.173, 3.544, -3.136], [-2.173, 0.879, -3.136], [-10.865, 3.544, -3.136], [-10.865, 0.879, -3.136], [-2.173, 7.088, -0.627], [-2.173, 4.424, -0.627], [-10.865, 7.088, -0.627], [-10.865, 4.424, -0.627], [-6.519, 7.088, -0.627], [-6.519, 4.424, -0.627], [-4.346, 3.544, 0.627], [-4.346, 0.879, 0.627], [-13.038, 3.544, 0.627], [-13.038, 0.879, 0.627], [-8.692, 3.544, 0.627], [-8.692, 0.879, 0.627], [-13.038, 7.088, 3.136], [-13.038, 4.424, 3.136], [-8.692, 7.088, 3.136], [-8.692, 4.424, 3.136], [-4.346, 7.088, 3.136], [-4.346, 4.424, 3.136], [-2.173, 3.544, 4.391], [-2.173, 0.879, 4.391], [-10.865, 3.544, 4.391], [-10.865, 0.879, 4.391], [-6.519, 3.544, 4.391], [-6.519, 0.879, 4.391], [-10.868, 7.089, 6.904], [-10.869, 4.423, 6.875], [-6.535, 7.114, 6.917], [-6.455, 4.443, 6.89], [-2.186, 7.068, 6.881], [-2.201, 4.413, 6.874], [-8.656, 3.535, 8.034], [-0.024, 3.455, 8.005], [-8.714, 0.889, 8.183], [-0.028, 0.814, 8.18], [-4.327, 3.532, 8.223], [-4.334, 0.876, 8.159], [-8.58, 4.52, 10.5], [0.021, 4.344, 10.49], [-0.136, 6.95, 10.681], [-8.659, 7.149, 10.756], [-4.437, 7.018, 10.643], [-4.109, 4.423, 10.722], [-10.763, 3.768, 11.763], [-11.012, 0.997, 11.813], [-6.482, 1.045, 11.857], [-6.465, 3.784, 11.974], [-2.223, 0.72, 12.133], [-1.356, 3.219, 12.404], [-9.042, 0.976, 13.927], [-9.003, 4.353, 13.904], [-3.756, 4.211, 13.369], [-11.483, 0.943, 14.242], [-11.39, 4.454, 14.248], [-6.198, 0.607, 14.424], [-2.056, 0.015, 14.444], [-6.259, 4.691, 14.575], [-1.777, 4.537, 14.677], [-12.986, 2.791, 14.945], [-12.96, 6.205, 14.998], [-7.766, 2.664, 15.082], [-8.022, 6.225, 15.08], [-10.261, 2.652, 15.806], [-10.308, 6.216, 15.774], [-4.287, 6.17, 14.742], [-4.97, 2.658, 14.648], [-4.107, 1.034, 16.262], [-4.059, 4.303, 16.359], [-1.293, 0.848, 16.921], [-1.229, 4.422, 17.028], [-12.337, 2.654, 17.236], [-12.305, 6.219, 17.308], [-10.068, 0.896, 17.445], [-10.073, 4.427, 17.411], [-8.059, 2.644, 17.624], [-8.1, 6.205, 17.638], [-2.786, 2.625, 17.74], [-2.858, 6.2, 17.676], [-5.267, 2.649, 18.368], [-5.243, 6.231, 18.32], [-6.48, 4.421, 16.994], [-6.509, 0.866, 16.866], [-12.108, 0.913, 18.96], [-12.107, 4.414, 18.953], [-1.498, 0.894, 19.423], [-1.49, 4.413, 19.511], [-9.222, 0.894, 19.688], [-9.232, 4.435, 19.661], [-7.289, 2.653, 19.912], [-7.29, 6.198, 19.908], [-5.028, 0.874, 20.042], [-5.026, 4.449, 20.017], [-3.088, 2.645, 20.238], [-3.082, 6.198, 20.205], [-10.823, 2.665, 20.399], [-10.836, 6.205, 20.347], [-13.266, 2.659, 20.952], [-13.288, 6.2, 20.91], [-7.05, 0.872, 21.587], [-7.056, 4.434, 21.585], [-9.503, 0.862, 22.172], [-9.462, 4.458, 22.192], [-4.246, 0.879, 22.32], [-4.223, 4.446, 22.294], [-2.258, 2.643, 22.495], [-2.263, 6.198, 22.466], [-13.062, 0.887, 22.62], [-13.07, 4.425, 22.615], [-11.02, 2.674, 22.847], [-11.121, 6.173, 22.824], [-5.821, 2.664, 22.969], [-5.853, 6.202, 23.101]]}}, {"contact_face": "(101)", "contact_strains_percent": [4.9, 2.7], "area_angstrom2": 61.6, "formula": "Cd26Pd34Se28Si28", "electron_barrier_eV": 0.06, "hole_barrier_eV": 1.36, "interface_energy_J_per_m2": 0.72, "k_mesh": [4, 4, 1], "largest_force_eV_per_angstrom": 0.067, "relaxation_settled": true, "thickest_mixed_layer_angstrom": 0.3, "contact_atoms": 62, "contact_atoms_over_3.6_angstrom_from_the_semiconductors": 44, "structure_from_the_learned_potential": {"lattice_angstrom": [[0.0, 7.089, 0.0], [-8.692, 0.0, 0.0], [-1.862, -1.771, 40.601]], "species": ["Si", "Si", "Si", "Si", "Pd", "Pd", "Pd", "Pd", "Pd", "Pd", "Si", "Pd", "Pd", "Si", "Cd", "Se", "Pd", "Se", "Se", "Se", "Cd", "Cd", "Cd", "Se", "Cd", "Se", "Cd", "Se", "Cd", "Se", "Cd", "Se", "Cd", "Se", "Cd", "Se", "Cd", "Se", "Cd", "Se", "Cd", "Se", "Cd", "Se", "Cd", "Se", "Cd", "Se", "Cd", "Se", "Cd", "Se", "Cd", "Se", "Cd", "Se", "Cd", "Se", "Se", "Cd", "Se", "Cd", "Cd", "Cd", "Se", "Se", "Se", "Pd", "Se", "Cd", "Si", "Pd", "Pd", "Si", "Pd", "Pd", "Pd", "Pd", "Pd", "Pd", "Si", "Si", "Si", "Si", "Si", "Si", "Si", "Si", "Pd", "Pd", "Pd", "Pd", "Pd", "Pd", "Pd", "Pd", "Si", "Si", "Si", "Si", "Si", "Si", "Si", "Si", "Pd", "Pd", "Pd", "Pd", "Pd", "Pd", "Pd", "Pd", "Si", "Si", "Si", "Si"], "cartesian_positions_angstrom": [[-5.968, 5.867, -15.858], [-5.967, 2.277, -15.84], [-2.355, 5.847, -15.158], [-2.346, 2.26, -15.147], [-4.095, 4.052, -15.03], [-8.497, 5.752, -15.093], [-8.502, 2.364, -15.079], [-4.178, 0.549, -15.045], [-1.58, 4.042, -13.656], [-1.575, 0.466, -13.669], [-7.798, 0.509, -13.59], [-6.134, 2.292, -13.502], [-6.141, 5.9, -13.516], [-7.867, 4.139, -13.271], [-4.232, 0.444, -12.241], [-4.502, 4.207, -12.217], [-8.548, 2.108, -12.041], [-8.681, 4.739, -11.178], [-2.009, 0.838, -10.851], [-6.492, 0.76, -10.679], [-2.361, 3.449, -10.689], [-6.32, 3.369, -10.368], [-2.144, -0.023, -8.271], [-2.246, 4.4, -8.201], [-6.511, 0.004, -8.111], [-6.506, 4.424, -8.002], [-8.768, 3.534, -6.897], [-8.718, 0.87, -6.925], [-4.324, 3.489, -6.836], [-4.292, 0.844, -6.931], [-4.346, 7.088, -4.391], [-4.346, 4.424, -4.391], [-8.692, 7.088, -4.391], [-8.692, 4.424, -4.391], [-6.519, 3.544, -3.136], [-6.519, 0.879, -3.136], [-2.173, 3.544, -3.136], [-2.173, 0.879, -3.136], [-2.173, 7.088, -0.627], [-2.173, 4.424, -0.627], [-6.519, 7.088, -0.627], [-6.519, 4.424, -0.627], [-4.346, 3.544, 0.627], [-4.346, 0.879, 0.627], [-8.692, 3.544, 0.627], [-8.692, 0.879, 0.627], [-8.692, 7.088, 3.136], [-8.692, 4.424, 3.136], [-4.346, 7.088, 3.136], [-4.346, 4.424, 3.136], [-2.173, 3.544, 4.391], [-2.173, 0.879, 4.391], [-6.519, 3.544, 4.391], [-6.519, 0.879, 4.391], [-6.434, 7.081, 6.896], [-6.486, 4.417, 6.927], [-2.186, 7.037, 6.836], [-2.22, 4.392, 6.931], [-0.005, 0.891, 7.996], [-0.001, 3.558, 8.109], [-4.266, 0.859, 8.201], [-4.363, 3.523, 8.266], [-0.177, 6.928, 10.362], [-4.13, 6.992, 10.687], [-0.007, 4.321, 10.676], [-4.481, 4.38, 10.847], [-6.509, 1.193, 11.165], [-6.622, 5.659, 12.043], [-2.0, 0.684, 12.208], [-2.257, 3.968, 12.233], [-7.307, 0.601, 13.268], [-0.35, 5.837, 13.499], [-0.335, 2.359, 13.52], [-7.368, 4.058, 13.594], [-4.897, 4.018, 13.661], [-4.895, 0.507, 13.653], [-2.303, 4.098, 15.04], [-6.668, 5.919, 15.068], [-6.67, 2.208, 15.086], [-2.38, 0.506, 15.026], [-4.131, 5.81, 15.145], [-4.12, 2.311, 15.152], [-0.508, 5.831, 15.836], [-0.506, 2.328, 15.861], [-7.09, 4.082, 16.664], [-7.138, 0.516, 16.74], [-3.404, 4.078, 17.253], [-3.415, 0.531, 17.232], [-5.189, 5.838, 17.48], [-5.184, 2.314, 17.482], [-0.888, 4.091, 17.52], [-0.899, 0.523, 17.501], [-2.711, 5.854, 19.036], [-2.708, 2.294, 19.021], [-7.059, 4.079, 19.058], [-7.043, 0.524, 19.088], [-0.175, 5.85, 19.287], [-0.17, 2.301, 19.271], [-5.189, 5.844, 19.892], [-5.186, 2.304, 19.885], [-3.152, 4.074, 20.702], [-3.153, 0.53, 20.713], [-8.164, 4.072, 21.314], [-8.17, 0.534, 21.321], [-1.285, 5.848, 21.537], [-1.299, 2.302, 21.507], [-5.637, 4.066, 21.559], [-5.625, 0.538, 21.566], [-7.453, 5.853, 23.072], [-7.444, 2.291, 23.093], [-3.159, 4.081, 23.111], [-3.152, 0.519, 23.118], [-4.936, 5.844, 23.342], [-4.925, 2.303, 23.363], [-1.249, 5.847, 23.93], [-1.204, 2.284, 23.86]]}, "structure_relaxed_in_r2scan": {"lattice_angstrom": [[0.0, 7.089, 0.0], [-8.692, 0.0, 0.0], [-1.822, -1.772, 40.588]], "species": ["Si", "Si", "Si", "Si", "Pd", "Pd", "Pd", "Pd", "Pd", "Pd", "Si", "Pd", "Pd", "Si", "Cd", "Se", "Pd", "Se", "Se", "Se", "Cd", "Cd", "Cd", "Se", "Cd", "Se", "Cd", "Se", "Cd", "Se", "Cd", "Se", "Cd", "Se", "Cd", "Se", "Cd", "Se", "Cd", "Se", "Cd", "Se", "Cd", "Se", "Cd", "Se", "Cd", "Se", "Cd", "Se", "Cd", "Se", "Cd", "Se", "Cd", "Se", "Cd", "Se", "Se", "Cd", "Se", "Cd", "Cd", "Cd", "Se", "Se", "Se", "Pd", "Se", "Cd", "Si", "Pd", "Pd", "Si", "Pd", "Pd", "Pd", "Pd", "Pd", "Pd", "Si", "Si", "Si", "Si", "Si", "Si", "Si", "Si", "Pd", "Pd", "Pd", "Pd", "Pd", "Pd", "Pd", "Pd", "Si", "Si", "Si", "Si", "Si", "Si", "Si", "Si", "Pd", "Pd", "Pd", "Pd", "Pd", "Pd", "Pd", "Pd", "Si", "Si", "Si", "Si"], "cartesian_positions_angstrom": [[-5.89, 5.861, -15.857], [-5.915, 2.284, -15.847], [-2.338, 5.844, -15.103], [-2.355, 2.269, -15.13], [-4.098, 4.068, -15.074], [-8.479, 5.8, -15.109], [-8.477, 2.345, -15.126], [-4.152, 0.537, -15.075], [-1.567, 4.016, -13.675], [-1.561, 0.509, -13.674], [-7.77, 0.533, -13.591], [-6.102, 2.347, -13.53], [-6.146, 5.871, -13.536], [-7.878, 4.122, -13.32], [-4.27, 0.45, -12.274], [-4.537, 4.224, -12.178], [-8.493, 2.084, -12.014], [-8.646, 4.72, -11.175], [-2.065, 0.815, -10.849], [-6.507, 0.769, -10.624], [-2.337, 3.444, -10.746], [-6.35, 3.382, -10.332], [-2.173, -0.031, -8.296], [-2.246, 4.387, -8.224], [-6.546, 0.012, -8.095], [-6.5, 4.432, -7.951], [-8.775, 3.531, -6.914], [-8.758, 0.865, -6.912], [-4.306, 3.479, -6.844], [-4.304, 0.835, -6.92], [-4.346, 7.088, -4.391], [-4.346, 4.424, -4.391], [-8.692, 7.088, -4.391], [-8.692, 4.424, -4.391], [-6.519, 3.544, -3.136], [-6.519, 0.879, -3.136], [-2.173, 3.544, -3.136], [-2.173, 0.879, -3.136], [-2.173, 7.088, -0.627], [-2.173, 4.424, -0.627], [-6.519, 7.088, -0.627], [-6.519, 4.424, -0.627], [-4.346, 3.544, 0.627], [-4.346, 0.879, 0.627], [-8.692, 3.544, 0.627], [-8.692, 0.879, 0.627], [-8.692, 7.088, 3.136], [-8.692, 4.424, 3.136], [-4.346, 7.088, 3.136], [-4.346, 4.424, 3.136], [-2.173, 3.544, 4.391], [-2.173, 0.879, 4.391], [-6.519, 3.544, 4.391], [-6.519, 0.879, 4.391], [-6.428, 7.078, 6.916], [-6.445, 4.412, 6.911], [-2.204, 7.025, 6.845], [-2.203, 4.381, 6.92], [-0.011, 0.89, 7.954], [0.037, 3.558, 8.097], [-4.264, 0.846, 8.222], [-4.337, 3.517, 8.293], [-0.154, 6.929, 10.336], [-4.162, 6.992, 10.745], [0.008, 4.314, 10.626], [-4.434, 4.362, 10.845], [-6.546, 1.178, 11.169], [-6.697, 5.628, 12.011], [-1.964, 0.673, 12.186], [-2.229, 4.002, 12.277], [-7.304, 0.586, 13.318], [-0.385, 5.894, 13.535], [-0.353, 2.329, 13.533], [-7.414, 4.076, 13.586], [-4.932, 4.053, 13.673], [-4.926, 0.479, 13.678], [-2.344, 4.087, 15.074], [-6.708, 5.89, 15.13], [-6.714, 2.265, 15.11], [-2.397, 0.519, 15.086], [-4.144, 5.814, 15.128], [-4.156, 2.304, 15.109], [-0.588, 5.832, 15.849], [-0.603, 2.324, 15.856], [-7.074, 4.08, 16.702], [-7.105, 0.543, 16.737], [-3.416, 4.069, 17.277], [-3.433, 0.539, 17.26], [-5.172, 5.832, 17.508], [-5.178, 2.32, 17.507], [-0.898, 4.081, 17.537], [-0.879, 0.525, 17.517], [-2.716, 5.858, 19.034], [-2.716, 2.291, 19.031], [-7.049, 4.093, 19.08], [-7.05, 0.528, 19.095], [-0.173, 5.853, 19.261], [-0.165, 2.307, 19.253], [-5.207, 5.842, 19.895], [-5.215, 2.303, 19.884], [-3.122, 4.076, 20.694], [-3.114, 0.53, 20.708], [-8.16, 4.075, 21.33], [-8.164, 0.53, 21.337], [-1.279, 5.842, 21.515], [-1.283, 2.315, 21.493], [-5.62, 4.062, 21.559], [-5.606, 0.532, 21.555], [-7.43, 5.847, 23.056], [-7.444, 2.292, 23.071], [-3.143, 4.094, 23.081], [-3.16, 0.51, 23.086], [-4.908, 5.839, 23.314], [-4.89, 2.311, 23.331], [-1.249, 5.85, 23.893], [-1.216, 2.309, 23.849]]}}], "notes_on_the_results": {"notes": ["at electron barriers under 0.16 eV the Fermi level is inside r²SCAN's own conduction band, whose electrons may hold the barrier up", "the search could add or remove atoms at the chemical potentials given, as if from a reservoir, and the interface energy includes what that gained; had the two crystals been their only source, with pure elements left over, the same cells would give 1.18 J/m², or less if those elements reacted in turn", "the calculated gap is 0.2 to 0.4 eV narrower than the measured one"]}, "run_times": ["structure search with the learned potential PET-MAD, 3 runs (116 to 192 atoms): 648 to 1,313 s each on 16 vCPUs (AMD EPYC, Intel Xeon).", "r²SCAN relaxation in our DFT code (192 atoms): 286 s on 60 vCPUs (AMD EPYC).", "r²SCAN single point in our DFT code (192 atoms): 510 s on 60 vCPUs (AMD EPYC).", "r²SCAN relaxation in our DFT code, 2 runs (116 to 168 atoms): 245 to 353 s each on 16 vCPUs (AMD EPYC, Intel Xeon).", "r²SCAN single point in our DFT code (168 atoms): 150 s on 60 vCPUs (Intel Xeon).", "r²SCAN single point in our DFT code (116 atoms): 206 s on 16 vCPUs (AMD EPYC)."]}